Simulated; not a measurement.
{"formula": "C20H20O6", "space_group": "P-1", "property": "refractive index and optical absorption", "method": {"name": "r²SCAN+rVV10 by independent particles, moved to HSE06's gap, without excitons, local fields, phonons or spin–orbit coupling", "program": "dft", "known_error": "In our tests on three crystals of molecules or rare-gas atoms the refractive index was 6 to 9% too high, partly because their relaxed cells are denser than the measured ones."}, "notes": ["Local fields, which are strong in a molecule or a molecular ion, would lower the index most along its bonds, and can halve the birefringence, though they hardly changed a carbonate's.", "The onsets rest on HSE06's gap, which is too narrow in such crystals, and leave out excitons, which lower a real edge and so take back much of that error, or reverse it. In our two tests, that gap lay 0.3 and 0.4 eV above the measured edge of absorption.", "Coordinates of k are in the reciprocal axes of the conventional cell.", "The remaining notes are on the crystal's structure and ground state.", "In a crystal of molecules, the gap in r²SCAN+rVV10 was typically 35 to 45% narrower than by G₀W₀ in our tests."], "values": {"refractive_index_at_long_wavelengths": 1.71, "electronic_permittivity": 2.93, "refractive_index_at_589_nm": 1.75, "refractive_index_at_589_nm_by_polarisation": {"at 56° from a": 1.55, "at 36° from a": 1.81, "at 29° from c": 1.87}, "birefringence_at_long_wavelengths": 0.283, "birefringence_at_589_nm": 0.319, "abbe_number": 27, "onset_of_direct_absorption_at_1_per_μm_eV": 4.64, "onset_above_band_gap_eV": 0.04, "onset_of_direct_absorption_at_10_per_μm_eV": 4.83, "direct_absorption_at_589_nm_per_μm": 0, "efficiency_of_an_ideal_solar_cell_0.5_μm_thick_by_direct_absorption_percent": 0.0}, "structure": {"cell": {"a": 5.3, "b": 8.07, "c": 10.21, "alpha": 91.39, "beta": 85.4, "gamma": 72.64}, "sites": [["C", "2i", 0.0249, 0.2011, 0.2542], ["C", "2i", 0.0151, 0.7052, 0.8581], ["C", "2i", 0.0681, 0.0256, 0.597], ["C", "2i", 0.0996, 0.9269, 0.7199], ["C", "2i", 0.1831, 0.7371, 0.9477], ["C", "2i", 0.2028, 0.9258, 0.461], ["C", "2i", 0.2645, 0.9573, 0.8113], ["C", "2i", 0.3083, 0.8639, 0.9242], ["C", "2i", 0.3335, 0.7363, 0.473], ["C", "2i", 0.3923, 0.6626, 0.1444], ["H", "2i", 0.0805, 0.3941, 0.1218], ["H", "2i", 0.1335, 0.1406, 0.6087], ["H", "2i", 0.1544, 0.2292, 0.3228], ["H", "2i", 0.3171, 0.7927, 0.1929], ["H", "2i", 0.3464, 0.9847, 0.4156], ["H", "2i", 0.3608, 0.0573, 0.7943], ["H", "2i", 0.3411, 0.4285, 0.4863], ["H", "2i", 0.4016, 0.5647, 0.2167], ["H", "2i", 0.4382, 0.8904, 0.9928], ["H", "2i", 0.4098, 0.3565, 0.9053], ["O", "2i", 0.2133, 0.6383, 0.0546], ["O", "2i", 0.2173, 0.6263, 0.462], ["O", "2i", 0.4187, 0.2995, 0.4992]], "relaxed_in": "r²SCAN+rVV10", "starting_structure": "a measured one from the Crystallography Open Database"}, "ground_state": {"method": "r²SCAN+rVV10", "program": "dft", "energy_above_hull_meV_per_atom": 201, "magnetic_order": "none"}, "notes_on_the_results": {"notes": ["Every transition is moved up by 0.88 eV, which makes the least direct gap 4.63 eV, as in HSE06. The band gap in HSE06 is 4.60 eV, and without phonons nothing is absorbed between the two.", "The transition across r²SCAN+rVV10's least direct gap, at the zone-boundary point k = (0, 0, 0.5), is weak: its Kane energy 2|p|²/m is 0.25 eV, as a mean over polarisations. The first transition at that point whose mean Kane energy is 1 eV or more lies 1.11 eV higher.", "Some polarisation reaches 1 per μm at 4.63 eV, and at 4.84 eV all of them do, a spread of 0.22 eV. The first polarisation lies at 37° from a and the last at 44° from b, 88° apart.", "Up to 12 eV, the mean ε₂, smoothed by 0.1 eV, has peaks of 3.0 at 5.6 eV, 3.8 at 6.3 eV, 1.6 at 7.9 eV and 1.2 at 9.5 eV.", "The remaining notes are on the crystal's structure and ground state.", "Its volume ends 5% smaller than in the measured structure from which it began. The calculation leaves out thermal and zero-point expansion."]}, "run_times": {"this_property": ["HSE06 single point with band energies (46 atoms, 18 k-points, bands at 8 k-points): 20 s on 16 vCPUs (AMD EPYC).", "r²SCAN+rVV10 single point with independent-particle optics (46 atoms, 48 k-points, 24-point k-mesh for the optics, 173 bands, k·p interpolation between the k-points): 28 s on 16 vCPUs (AMD EPYC).", "r²SCAN+rVV10 single point with independent-particle optics (46 atoms, 48 k-points, 1 k-point for the optics, 68 empty bands): 22 s on 16 vCPUs (AMD EPYC).", "Together these used 19 vCPU-minutes."]}}